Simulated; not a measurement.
{"formula": "Pd2Hg5", "space_group": "P4/mbm", "property": "optical response and colour of a metal", "method": {"name": "r²SCAN", "program": "dft", "known_error": "In our tests on 21 metals, its reflectance near 633 nm missed the measured one by 4 percentage points in the median, but by 19 to 28 in copper, TiN and AuAl₂, and in an earlier test by 38 in VN."}, "notes": ["The spectrum is that of independent particles, without local fields or spin–orbit coupling. The free electrons' damping isn't calculated, but taken as 0.1 eV. The transitions between bands are smeared by 0.1 eV, and their lifetimes, which would smooth peaks and dips, are left out.", "A reflectance is a flat surface's at normal incidence, and the colour is that of its mirror reflection in daylight. They and ε are means over polarisations. The film is free-standing and has that mean ε, and the sunlight is AM1.5G. The sphere is far smaller than the wavelength, and a value for a range is a mean over photon energy.", "The lowest plasmon is taken as the first energy at which ε₁ rises through zero with an ε₂ under 2, or under 5 if that zero is sharp."], "structure": {"cell": {"a": 9.772, "c": 2.971}, "sites": [["Pd", "4g", 0.1801, 0.6801, 0], ["Hg", "2c", 0, 0.5, 0.5], ["Hg", "8j", 0.0641, 0.2041, 0.5]], "relaxed_in": "r²SCAN", "starting_structure": "a calculated one from the Materials Project"}, "values": {"unscreened_plasma_energy_of_free_electrons_eV": 5.32, "polarisation_of_plasmon_and_onset": "none, as they are those of the mean ε", "lowest_plasmon_eV": null, "interband_onset_eV": null, "reflectance_percent": {"450 nm": 55, "550 nm": 56, "633 nm": 60, "650 nm": 61}, "permittivity_at_633_nm": {"ε1": -7.5, "ε2": 13}, "interband_ε2": {"0.5 eV": 102, "0.75 eV": 75, "1 eV": 39, "1.25 eV": 21, "1.5 eV": 14, "2 eV": 12, "3 eV": 10, "5 eV": 4.6}, "plasmonic_quality_−ε1/ε2_at_633_nm": 0.6, "colour_CIELAB": {"L*": 80, "a*": 2, "b*": 2, "C*": 2}, "sunlight_absorbed_by_an_opaque_piece_percent": 32, "daylight_through_a_10_nm_film_percent": 32, "width_of_hyperbolic_range_eV": 0.0, "absorption_of_a_small_sphere_in_water_um2_per_um3": {"400 to 700 nm": 21, "700 to 1350 nm": 4.6}, "mean_interband_ε2_from_800_to_2500_nm": 47}, "ground_state": {"method": "r²SCAN", "program": "dft", "energy_above_hull_meV_per_atom": 55, "magnetic_order": "none"}, "notes_on_the_results": {"notes": ["The mean ε₁ first rises through zero at 8.26 eV, but with an ε₂ of 2.1 that is too damped to count as a plasmon. With such a loss a zero counts only if its width is under a fifth of its energy, and this one's width is more than that energy. The mean ε has no plasmon up to 24 eV.", "The mean ε₂ of the transitions between bands is already over 1 at 0.3 eV, the lowest energy that is looked at, so no onset is given.", "At 633 nm, by axis, ε is −11 + 14i across c and 0.02 + 10i along c. Depending on the polarisation, it reflects 68% across c and 43% along c, a contrast of 25 points.", "The absorption of a small sphere of it in water has no strong, clear peak between 0.5 and 5 eV, but rises to 116 μm² per μm³ by 5 eV. The sphere's plasmon needs ε₁ near −3.5 and a small ε₂.", "From 1.96 eV to 2.59 eV, ε₁ is negative for one polarisation and positive for another, and that is the widest of several such stretches. But to count as hyperbolic it has to be larger in size than ε₂ in both, and no such range is 0.05 eV wide. Within that stretch it comes nearest at 2.24 eV, where ε is −7.7 + 12i across c and 4.2 + 14i along c."]}, "run_times": {"this_property": ["r²SCAN single point with independent-particle optics (14 atoms, 256 k-points, 242 bands, k·p interpolation between the k-points): 2.8 min on 4 vCPUs (AMD EPYC)."]}}